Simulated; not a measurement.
{"formula": "Y3Mg3AuZn2", "space_group": "P-62m", "property": "optical response and colour of a metal", "method": {"name": "r²SCAN", "program": "dft", "known_error": "In our tests on 21 metals, its reflectance near 633 nm missed the measured one by 4 percentage points in the median, but by 19 to 28 in copper, TiN and AuAl₂, and in an earlier test by 38 in VN."}, "notes": ["The spectrum is that of independent particles, without local fields or spin–orbit coupling. The free electrons' damping isn't calculated, but taken as 0.1 eV. The transitions between bands are smeared by 0.1 eV, and their lifetimes, which would smooth peaks and dips, are left out.", "A reflectance is a flat surface's at normal incidence, and the colour is that of its mirror reflection in daylight. They and ε are means over polarisations. The film is free-standing and has that mean ε, and the sunlight is AM1.5G. The sphere is far smaller than the wavelength, and a value for a range is a mean over photon energy. The dip is the lowest clear local minimum from 390 to 750 nm, and its place is only rough.", "The lowest plasmon is taken as the first energy at which ε₁ rises through zero with an ε₂ under 2, or under 5 if that zero is sharp. The strongest peak of energy loss can lie far higher."], "values": {"unscreened_plasma_energy_of_free_electrons_eV": 3.56, "least_unscreened_plasma_energy_over_polarisations_eV": 2.71, "polarisation_of_plasmon_and_onset": "along c", "lowest_plasmon_eV": 3.73, "interband_onset_eV": null, "width_of_clear_window_above_plasmon_eV": 0.0, "reflectance_percent": {"450 nm": 52, "550 nm": 69, "633 nm": 66, "650 nm": 66}, "permittivity_at_633_nm": {"ε1": -11, "ε2": 20}, "dip_in_reflectance": {"wavelength_nm": 450, "reflectance_percent": 52}, "interband_ε2": {"0.5 eV": 64, "0.75 eV": 40, "1 eV": 29, "1.25 eV": 25, "1.5 eV": 26, "2 eV": 19, "3 eV": 7.9, "5 eV": 6.6}, "plasmonic_quality_−ε1/ε2_at_633_nm": 0.52, "colour_CIELAB": {"L*": 85, "a*": -3, "b*": 12, "C*": 12}, "sunlight_absorbed_by_an_opaque_piece_percent": 36, "daylight_through_a_10_nm_film_percent": 30, "width_of_hyperbolic_range_eV": 0.0, "absorption_of_a_small_sphere_in_water_um2_per_um3": {"400 to 700 nm": 24, "700 to 1350 nm": 5.4}, "mean_interband_ε2_from_800_to_2500_nm": 34}, "structure": {"cell": {"a": 7.505, "c": 4.186}, "sites": [["Y", "3f", 0.4113, 0, 0], ["Mg", "3g", 0.7556, 0, 0.5], ["Au", "1a", 0, 0, 0], ["Zn", "2d", "1/3", "2/3", 0.5]], "relaxed_in": "r²SCAN", "starting_structure": "a calculated one from the Open Quantum Materials Database"}, "ground_state": {"method": "r²SCAN", "program": "dft", "energy_above_hull_meV_per_atom": 1, "magnetic_order": "none"}, "notes_on_the_results": {"notes": ["The free electrons' plasma energy is 3.56 eV (2.7 across c and 4.8 along c). The plasmon is given for light polarised along c, where the crystal conducts best. With the transitions between bands, the lowest plasmon lies at 3.73 eV, where that polarisation's ε₁ rises through zero and ε₂, with the free electrons' part, is 3.7. With such a loss a zero counts only if its width is under a fifth of its energy, and this one's width is 0.62 eV. By axis, the lowest plasmons are: none under 8 eV (a zero at 3.99 eV is too damped) across c and 3.73 eV along c.", "Up to 8 eV, the mean ε₂ of the transitions between bands has a local peak of 8.3 at 4.7 eV. For light polarised along c, the ε₂ of the transitions between bands is already over 1 at 0.3 eV, the lowest energy that is looked at, so no onset is given. It is over 1 at the plasmon, so no clear window, in which it would stay under 1, opens there.", "At 633 nm, depending on the polarisation, it reflects 64% across c and 71% along c, a contrast of 7 points.", "Between 0.5 and 5 eV, a small sphere of it in water absorbs with its most prominent peak at 3.54 eV, where its cross-section for each volume is 96 μm² per μm³ and ε is −2.9 + 3.4i for the polarisation that absorbs most. The sphere's plasmon needs ε₁ near −3.5 and a small ε₂.", "From 3.73 eV to 3.99 eV, ε₁ is negative for one polarisation and positive for another, and that is the widest of several such stretches. But to count as hyperbolic it has to be larger in size than ε₂ in both, and no such range is 0.05 eV wide. Within that stretch it comes nearest at 3.80 eV, where ε is −0.74 + 3.6i across c and 0.90 + 3.8i along c."]}, "run_times": {"this_property": ["r²SCAN single point with independent-particle optics (9 atoms, 396 k-points, 73 empty bands, k·p interpolation between the k-points): 18 min on 4 vCPUs (AMD EPYC)."]}}